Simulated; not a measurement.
{"property": "migration barrier of a dopant or an impurity", "host": "HfSiO4", "host_structure": "zircon-type", "guest": "La", "defect": "interstitial La", "charge": 3, "unpaired_electrons": 0, "choice_of_charge": "Only this charge was tried. It needn't be the stable one at a given Fermi level.", "definition": "The highest point of the lowest path that was found on which the guest can travel without end in at least one direction, counted from the defect's lowest form (a form is a relaxed local minimum), at a fixed charge and spin. As for diffusion in equilibrium, the path needn't pass through that form, though a guest that starts there has to get out of it first. The guest may take a host atom's site while that atom stays beside it (within 3.3 Å for the lowest form, unless the path has a lower one, and about 4.7 Å on the way, or 0.3 Å more in the larger cell). It leaves out the energy to form the defect, and any trapping at others.", "method": "Plane-wave PAW DFT in our DFT code, on the host's r²SCAN lattice, with the supercell fixed and all atoms free. Forms were relaxed from many starts and joined by climbing-image elastic bands, in r²SCAN at 420 eV, in 96 sites with one mean-value k-point. The search then went on from its low forms and hops in 324 sites with the Γ point. In all it took 218 relaxations and 127 bands in r²SCAN. r²SCAN's barrier is from single points on the deciding structures, at 520 eV with one mean-value k-point. HSE06's adds to each of those the change from r²SCAN to HSE06 in the 96-site cell, where both relaxed the forms and the bands. HSE06 had no search of its own. The barrier has no spin polarisation. Single points at 420 eV, with the searches' k-points, then tested the lowest form and the highest saddle against r²SCAN's triplet and, if that lay under 2.5 eV above, against a start with opposite spins. Warnings about magnetism can come from those. A charged cell has a uniform background, and no correction, which would nearly cancel in a barrier. There is no zero-point, thermal, spin–orbit or added dispersion term.", "known_errors": "Against measured barriers of interstitials, r²SCAN missed 13 in covalent semiconductors, mostly silicon, by 0.11 eV on average (at worst 0.75 too low); 5 of H, Li and He in TiO₂, SnO₂ and In₂O₃ by 0.42 eV on average (at worst 1.15 too low); and 10 loosely measured ones, most in nitrides, by 0.43 eV on average (at worst 1.15 too low). HSE06 did about as well. None was of a halogen or in HfO₂, ZrO₂ or Al₂O₃, and a measured barrier can include trapping or be along a harder direction. The search can miss a lower form or path. A second one, with other random starts and twice the effort, moved 3 of 97 barriers by over 0.1 eV. VASP, on the same structures, came within 0.02 eV of 18 r²SCAN barriers of closed-shell defects in hosts with a gap, on average, and 0.11 at worst.", "migration_barrier_eV": {"r2SCAN": 1.91, "HSE06": 1.93}, "r2SCAN_barrier_is_for_travel": "along [0 0 1]", "directions": {"about": "These are r²SCAN's as relaxed, and those by extent count from form A. Directions and planes are in the conventional cell, and stand for their equivalents, which together may span more dimensions than one path does. All but the lowest had a lighter search, and so are upper bounds.", "r2SCAN_barriers_by_extent_of_travel_eV": {"along [0 0 1]": 1.91, "in all three dimensions": 2.38}}, "path": {"about": "Structures and energies here are r²SCAN's as relaxed, before the final single points, and energies count from form A. A letter stands for all of a form's copies by symmetry, and a hop may be taken either way. Up to five of the lowest forms are listed, with those on the path. Other atoms than those named may lie well off their sites.", "forms": {"A": {"r2SCAN_energy_eV": 0.0, "is": "La between the sites, with a displaced Si atom 3.2 Å from it. Nearest to the guest are 2 O at 2.11 Å and 2 O at 2.45 to 2.46 Å."}, "B": {"r2SCAN_energy_eV": 0.68, "is": "La on a site of Hf, with a displaced Hf atom 3.3 Å from it. Nearest to the guest are 8 O at 2.24 to 2.55 Å."}, "C": {"r2SCAN_energy_eV": 0.77, "is": "La 0.5 Å from a site of Hf, with a displaced Hf atom 3.0 Å from it. Nearest to the guest are 8 O at 2.15 to 2.67 Å."}, "D": {"r2SCAN_energy_eV": 0.9, "is": "La between the sites. Nearest to the guest are 4 O at 2.06 to 2.38 Å."}, "E": {"r2SCAN_energy_eV": 1.14, "is": "La between the sites. Nearest to the guest are 4 O at 2.06 to 2.41 Å."}, "F": {"r2SCAN_energy_eV": 1.67, "is": "La between the sites. Nearest to the guest are 4 O at 2.23 Å, 2 O at 2.51 Å, 1 Si at 2.73 Å and 2 O at 2.77 Å."}}, "hops": [{"hop": 1, "between": ["F", "F"], "largest_moves": "La by 1.5 Å", "r2SCAN_energies_along_it_eV": [1.67, 1.79, 1.91, 1.79, 1.67], "is_the_highest": true}], "a_sequence_of_hops_that_repeats": [1], "at_the_highest_saddle": "Nearest to the guest are 6 O at 2.18 to 2.40 Å.", "r2SCAN_top_of_the_lowest_path_found_that_passes_through_A_as_relaxed_eV": 2.38}, "r2SCAN_as_relaxed_by_sites_in_the_supercell_eV": {"96": 1.94, "324": 1.91, "96, for the larger cell's form and saddle": 1.94}, "structures": {"about": "The cells are the host's r²SCAN ones. The atoms are those within 4.5 Å of the guest, in Å from it, as r²SCAN relaxed them. The saddle needn't lie beside the lowest form.", "space_group": "I4_1/amd (141)", "conventional_cell_ang": [[6.582, 0.0, 0.0], [0.0, 6.582, 0.0], [0.0, 0.0, 5.971]], "supercell_ang": [[-9.872, 9.872, 8.957], [9.872, -9.872, 8.957], [9.872, 9.872, -8.957]], "lowest_form": ["La 0.00 0.00 0.00", "O 1.41 0.47 1.49", "O -0.47 -1.41 -1.50", "O -2.40 0.29 0.40", "O -0.28 2.41 -0.40", "O 1.11 -2.17 1.10", "O 2.17 -1.11 -1.11", "O -1.05 -0.88 2.37", "O 0.88 1.05 -2.37", "Si -2.42 -0.96 1.47", "Si 0.96 2.42 -1.48", "Si 2.25 -2.25 0.00", "Hf -2.50 -1.03 -1.71", "Hf 1.03 2.51 1.70", "O -1.11 2.32 1.91", "O -2.32 1.12 -1.91", "O -2.40 -2.15 0.38", "O 2.15 2.40 -0.38", "Hf 1.00 -0.81 3.09", "Hf 0.81 -1.00 -3.10", "Hf -2.44 2.44 0.00", "O 0.86 1.23 3.60", "O -1.23 -0.86 -3.60", "O 3.07 -0.95 2.70", "O 0.95 -3.06 -2.70", "O -0.28 -4.20 -0.41", "O 4.21 0.28 0.40", "O -2.51 -3.07 -1.96", "O 3.07 2.51 1.96", "O 2.15 -3.84 -0.51", "O 3.85 -2.15 0.51", "Si -2.34 2.36 2.98", "Si -2.36 2.34 -2.99"], "highest_saddle": ["La 0.00 0.00 0.00", "O 0.61 -2.08 -0.26", "O 0.61 2.08 0.26", "O -1.94 0.47 -1.16", "O -1.94 -0.47 1.16", "O 1.66 0.50 -1.66", "O 1.66 -0.50 1.66", "Si 1.89 1.90 -0.79", "Si 1.89 -1.90 0.79", "Hf -2.04 -1.91 -0.81", "Hf -2.04 1.91 0.81", "O -0.51 1.56 2.49", "O -0.51 -1.56 -2.49", "Si -1.78 1.71 -2.24", "Si -1.78 -1.71 2.24", "Hf 1.71 -1.77 -2.29", "Hf 1.71 1.77 2.29", "O 2.96 1.73 0.38", "O 2.96 -1.73 -0.38", "O -1.79 2.89 -1.13", "O -1.79 -2.89 1.13", "O -0.47 1.66 -3.20", "O -0.47 -1.66 3.20", "O 1.81 2.96 -1.95", "O 1.81 -2.96 1.95", "O -3.92 1.69 0.36", "O -3.92 -1.69 -0.36", "O -2.95 1.72 2.68", "O -2.95 -1.72 -2.68", "O -1.73 3.81 1.19", "O -1.73 -3.81 -1.19", "Si -1.66 1.63 3.69", "Si -1.66 -1.63 -3.69", "O 1.58 -0.44 -4.08", "O 1.58 0.44 4.08", "Hf 1.61 1.68 -3.77", "Hf 1.61 -1.68 3.77"]}, "warnings_in_any_run_including_those_set_aside": {"cutoff_below_recommended": "The cutoff of 420 eV is below the recommended 500 eV.", "changed_orbitals": "An atom's p, d or f electrons moved to other orbitals or atoms between two SCF runs.", "neb_end_point": "The first end point is at least 0.279 eV higher than another geometry on the same side of the energy maximum, so the barrier from this end point is underestimated."}, "run_times": ["a first look at one charge, with several r²SCAN relaxations side by side, in our DFT code (97 atoms): 284 s on 16 vCPUs (AMD EPYC).", "a stretch of the search, which is many r²SCAN relaxations and elastic bands, in our DFT code, 4 runs (97 to 325 atoms): 2,739 to 6,582 s each on 16 vCPUs (AMD EPYC).", "r²SCAN single point, in our DFT code, 2 runs (97 atoms): 20 to 28 s each on 16 vCPUs (AMD EPYC).", "r²SCAN single point, at the higher cutoff and on the finer mesh, in our DFT code, 2 runs (325 atoms): 149 to 165 s each on 16 vCPUs (AMD EPYC).", "relaxations in r²SCAN and then in HSE06, in our DFT code (97 atoms): 108 s on 16 vCPUs (AMD EPYC).", "elastic bands in r²SCAN and then in HSE06, with their ends' relaxations, in our DFT code (97 atoms): 398 s on 16 vCPUs (AMD EPYC).", "HSE06 single point, in our DFT code (97 atoms): 71 s on 16 vCPUs (AMD EPYC).", "r²SCAN single points that test a closed shell against spin-polarised states, in our DFT code, 3 runs (97 to 325 atoms): 64 to 332 s each on 16 vCPUs (AMD EPYC)."]}